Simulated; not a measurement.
{"formula": "TaNi2Se2S", "space_group": "P2_1/m", "property": "one free layer's structure and bands, and the energy to peel it off the crystal", "method": {"name": "r²SCAN+rVV10", "program": "dft", "known_error": "In our tests its exfoliation energies lay within the wide scatter of measurements for three crystals and 35% under the one measurement for a fourth, and of gapless layers only graphene has been compared, whose work function it put 0.3 eV too low."}, "notes": ["The layer's values leave out spin–orbit coupling.", "The shortest contact between the crystal's layers is Se–Se.", "The layer was relaxed with about 14 Å of vacuum between its images, keeping its symmetry, and wasn't tested for distortions or unstable vibrations. Its cell is converged to about 0.3% by its stress, with any steps made between relaxations in fixed cells.", "The space group and the ground state are the bulk crystal's, as are the sizes of the errors in the later notes, though their warnings about the method hold for the layer too."], "structure": {"free_layer": {"layer_group_in_its_standard_setting": "p2_1/m11", "cell": {"a": 3.522, "b": 10.267, "gamma": 90.0}, "columns": ["element", "x", "y", "height_Å"], "atoms": [["Ni", 0.75, 0.97, -0.786], ["Ni", 0.25, 0.414, -0.013], ["Ni", 0.75, 0.586, 0.013], ["Ni", 0.25, 0.03, 0.786], ["Ta", 0.75, 0.2108, -0.106], ["Ta", 0.25, 0.7892, 0.106], ["Se", 0.25, 0.0905, -1.759], ["Se", 0.75, 0.7529, -1.73], ["Se", 0.25, 0.2471, 1.73], ["Se", 0.75, 0.9095, 1.759], ["S", 0.75, 0.4062, -1.341], ["S", 0.25, 0.5938, 1.341]], "relaxed_in": "r²SCAN+rVV10"}, "bulk_crystal": {"cell": {"a": 6.834, "b": 3.541, "c": 9.487, "beta": 104.05}, "sites": [["Ni", "2e", 0.0614, 0.25, 0.4315], ["Ni", "2e", 0.5879, 0.25, 0.0856], ["Ta", "2e", 0.2176, 0.25, 0.7084], ["Se", "2e", 0.7119, 0.25, 0.4901], ["Se", "2e", 0.9572, 0.25, 0.1683], ["S", "2e", 0.5563, 0.25, 0.8417]], "relaxed_in": "r²SCAN+rVV10", "starting_structure": "a calculated one, made by putting other elements into a structure from the Materials Project or the Crystallography Open Database and relaxing it with the learned potential PET-OMat"}}, "values": {"exfoliation_energy_meV_per_Å2": 22.9, "exfoliation_energy_meV_per_atom": 69, "layer_band_gap_eV": 0.0, "layer_states_at_fermi_level_per_eV_per_atom": 0.55, "layer_work_function_eV": 5.2, "layer_magnetic_order": "none", "layer_thickness_between_outermost_nuclei_Å": 3.52, "layer_strain_when_freed_percent": {"least": -0.5, "greatest": 0.1}, "layer_spacing_in_the_crystal_Å": 6.13, "shortest_contact_between_layers_Å": 3.44}, "ground_state": {"method": "r²SCAN+rVV10", "program": "dft", "energy_above_hull_meV_per_atom": 42, "magnetic_order": "none"}, "run_times": {"this_property": ["r²SCAN+rVV10 single point, 14 runs (12 atoms): from 15 s (96 k-points, cell with vacuum) to 76 s (1,056 k-points) on 16 vCPUs (AMD EPYC), summing to 11 min.", "r²SCAN+rVV10 relaxation in a fixed cell, 4 runs (12 atoms, 96 k-points, cell with vacuum): from 21 s (5 steps) to 24 s (6 steps) on 16 vCPUs (AMD EPYC), summing to 91 s.", "r²SCAN+rVV10 single point with band energies (12 atoms, 96 k-points, bands at 132 k-points, cell with vacuum): 32 s on 16 vCPUs (AMD EPYC).", "Together these used 3.5 vCPU-hours."]}}